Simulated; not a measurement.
{"formula": "MgZnSe2", "space_group": "Pmc2_1", "property": "point defect", "of": {"defect": "V on Mg's site"}, "method": {"name": "HSE06 supercell at one k-point, with the atoms held where r²SCAN+rVV10 left them after a search in PBEsol, and corrected for its size", "program": "VASP 6.6.1, with our DFT code for the band gap and the permittivities, and pydefect 0.10.1 for the correction", "known_error": "Twelve levels of V to Ni in five semiconductors, none an oxide or halide, lay 0.2 eV too near the valence band on average and up to 0.75."}, "notes": ["Charges from +3 to −3 were calculated, in a supercell of 48 atoms whose images lie 9.8 Å apart. There, at one mean-value k-point, away from Γ, VASP relaxed 38 defect structures with PBEsol, and then, with r²SCAN+rVV10, the best at each charge that the defect held. A relaxation stops, often at its first step in the second functional, once it is predicted to gain under 4 meV more in the first or 8 meV in the second, and that gain is counted. One that runs out of steps may have up to 50 meV left. The size correction (after Kumagai and Oba) uses a static permittivity of 7.6 to 8.1 by axis.", "Where V has a partly filled d or f shell, its levels are less sure, since its structures and spins come from semilocal functionals, and a hybrid too can misplace such a shell.", "Only the nearest neighbours are listed, so longer bonds may be left out.", "The remaining notes are on the crystal's structure and ground state.", "The gap in r²SCAN+rVV10 is typically 20 to 30% too narrow, by our tests."], "caution": "Some of these results are doubtful; see the notes after them.", "structure": {"cell": {"a": 4.081, "b": 7.11, "c": 6.685}, "sites": [["Mg", "2a", 0, 0.1706, 0], ["Zn", "2b", 0.5, 0.3363, 0.4994], ["Se", "2a", 0, 0.1738, 0.3841], ["Se", "2b", 0.5, 0.3436, 0.8662]], "relaxed_in": "r²SCAN+rVV10", "starting_structure": "a calculated one from the Alexandria database"}, "values": {"host_band_gap_eV": 3.0, "stable_charges": [1, 0], "transition_levels": [{"charges": "+1/0", "above_valence_band_eV": 1.52, "below_conduction_band_eV": 1.48}]}, "ground_state": {"method": "r²SCAN+rVV10", "program": "our DFT code", "energy_above_hull_meV_per_atom": 27, "magnetic_order": "none"}, "notes_on_the_results": {"notes": ["VASP then ran HSE06 on six of the defect's structures and on the perfect cell, with the atoms held. Those are the states that were stable in r²SCAN or might become so, with any other spin that lay lowest in PBEsol but that neither of the two could hold, and the hybrid hasn't tested any other charge. The valence-band top is the perfect cell's highest level, moved by r²SCAN's step from its k-point to the true top, and the gap of 3.0 eV is HSE06's by our DFT code.", "As the Fermi level rises through the gap, the defect's charge goes from +1 to 0. (+1/0) lies 1.52 eV above the valence-band top and 1.48 eV below the conduction-band bottom. No negative state was found to be stable in the gap (though the crossing (0/−1) lies only 0.49 eV inside the conduction band).", "Counting from the valence-band top, the study from r²SCAN+rVV10's energies, in the same gap, has (+1/0) at 1.72 eV.", "At a charge of +1, with two unpaired electrons and 92% of the atoms' spin on one V, it has 4 Se at 2.47 Å, where Mg had 4 Se at 2.56 Å. At a charge of 0, with three unpaired electrons and 96% of the atoms' spin on one V, it has 4 Se at 2.55 to 2.58 Å, where Mg had 4 Se at 2.56 Å.", "In HSE06 some of the charge is in a band at a charge of −3, so that state is left out.", "HSE06 often makes so wide a gap too narrow, by a few tenths of an eV or, in the widest, by over 2 eV, so levels may lie further from one edge or both than is given, and one just inside the true gap may be missed.", "Another form of this crystal is 3 meV per atom lower, so this one may be unstable to a distortion that this supercell can't hold."]}, "run_times": {"this_property": ["Our DFT code, r²SCAN single point, 2 runs (8 atoms): 7 s (54 k-points) and 10 s (192 k-points) on 4 vCPUs (AMD EPYC).", "Our DFT code, r²SCAN single point with band energies, 2 runs (8 atoms, 54 k-points): 8 s (bands at 4 k-points) and 16 s (bands at 78 k-points) on 4 vCPUs (AMD EPYC).", "Our DFT code, HSE06 single point (8 atoms, 54 k-points): 43 s on 16 vCPUs (Intel Xeon).", "Our DFT code, r²SCAN single point with band energies (8 atoms, 108 k-points, bands at 4 k-points): 7 s on 4 vCPUs (AMD EPYC).", "Our DFT code, r²SCAN DFPT Γ-point phonons, permittivity and Born charges with their ground state (8 atoms, 90 k-points, further k-points of its own for the field's response): 95 s on 16 vCPUs (Intel Xeon).", "pydefect, finite-size charge corrections, 44 runs: 1 to 3 s each on 4 vCPUs (AMD EPYC), summing to 95 s.", "Its runs, timed or not, include those on the perfect crystal, and the semilocal search for the defect's structures."]}}